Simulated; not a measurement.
{"formula": "Cs2Mg(SeO3)2", "space_group": "R-3m", "property": "electric field gradients and quadrupole couplings", "method": {"name": "r²SCAN", "program": "dft", "known_error": "In our tests on 74 crystals, 83 quadrupole couplings of various elements lay typically 10% from the measured ones, and within 25% four times in five, though small ones can be far off."}, "notes": ["The gradients are for atoms at rest. Vzz is the tensor's principal value of largest size. A coupling is the size of eQVzz/h, for the isotope's tabulated quadrupole moment Q (Stone, IAEA, INDC(NDS)-0833, 2021).", "The remaining notes are on the crystal's structure and ground state.", "The gap in r²SCAN is typically 20 to 30% too narrow, by our tests."], "structure": {"cell": {"a": 5.641, "c": 21.079}, "sites": [["Cs", "6c", 0, 0, 0.2006], ["Mg", "3a", 0, 0, 0], ["Se", "6c", 0, 0, 0.363], ["O", "18h", 0.1587, 0.8413, 0.6033]], "relaxed_in": "r²SCAN", "starting_structure": "a calculated one, made by putting other elements into a structure from the Materials Project or the Crystallography Open Database and relaxing it with the learned potential PET-OMat"}, "values": {"sites": {"Cs": {"Vzz_1e21_V_per_m2": -3.81, "asymmetry": 0.0, "isotope": "133Cs", "quadrupole_coupling_size_MHz": 0.316, "highest_NQR_line_MHz": 0.068}, "Mg": {"Vzz_1e21_V_per_m2": -0.038, "asymmetry": 0.0, "Vzz_axis": "along c", "isotope": "25Mg", "quadrupole_coupling_size_MHz": 0.181, "highest_NQR_line_MHz": 0.054}, "Se": {"Vzz_1e21_V_per_m2": -34.2, "asymmetry": 0.0}, "O": {"Vzz_1e21_V_per_m2": 13.7, "asymmetry": 0.05, "isotope": "17O", "quadrupole_coupling_size_MHz": 8.47, "highest_NQR_line_MHz": 2.54}}}, "ground_state": {"method": "r²SCAN", "program": "dft", "energy_above_hull_meV_per_atom": 0, "magnetic_order": "none"}, "run_times": {"this_property": ["r²SCAN single point with electric field gradients (11 atoms, 196 k-points): 4 s on 4 vCPUs (AMD EPYC)."]}}